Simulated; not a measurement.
{"formula": "Ca2WO5", "space_group": "C2", "property": "Seebeck coefficient against doping and temperature", "of": {"carriers": "electrons"}, "method": {"name": "Boltzmann equation at a constant relaxation time, on r²SCAN's bands with spin–orbit coupling", "program": "The DFT code and BoltzTraP2 26.3.1", "known_error": "In our only tests with gaps over 1 eV in r²SCAN, on three oxides and TiCoSb, whose gaps reach 2.2 eV, it fell short of all 14 measured coefficients, typically by a third."}, "notes": ["BoltzTraP2 interpolated the bands from 261 k-points that symmetry leaves distinct, and misses further points near the edges by about 1 meV.", "Each mass is that of one parabolic band with as many electrons and the same conductivity or Seebeck coefficient.", "The values without an axis are for grains of all orientations side by side. In so low a symmetry the axes are the conductivity's principal ones, which are found anew at each doping and temperature.", "While one sign of carrier conducts, the coefficient depends on how the relaxation time changes with energy, and not on its length. The second set of values has scattering in proportion to the density of states, which in doped crystals missed measurements by more, nearly always falling short, and sometimes had the wrong sign.", "Doping only moves the Fermi level in the static crystal's bands, which is crude at 10²¹ per cm³. Phonon drag and polarons are left out, and whether the crystal can be so doped or so heated isn't calculated.", "The remaining notes are on the crystal's structure and ground state.", "In a wide-gap oxide of Ti, V, Nb, Ta, Mo or W, the gap in r²SCAN is typically 0 to 15% below the measured edge of absorption, by our tests."], "caution": "Some of these results are doubtful; see the notes after them.", "values": {"net_doping_per_cm3": [1e+18, 1e+19, 1e+20, 1e+21], "seebeck_coefficient_microvolt_per_K": {"300 K": [-653, -456, -265, -107], "600 K": [-745, -546, -349, -160], "900 K": [-786, -588, -390, -194]}, "seebeck_coefficient_with_scattering_by_density_of_states_microvolt_per_K": {"300 K": [-567, -370, -183, -55], "600 K": [-677, -479, -283, -107], "900 K": [-734, -536, -338, -148]}, "seebeck_coefficient_by_axis_microvolt_per_K": {"best conducting": {"300 K": [-670, -472, -281, -117], "600 K": [-758, -559, -362, -170], "900 K": [-794, -595, -397, -200]}, "second": {"300 K": [-642, -445, -255, -94], "600 K": [-726, -528, -331, -139], "900 K": [-766, -568, -370, -174]}, "third": {"300 K": [-590, -392, -197, -25], "600 K": [-688, -490, -294, -125], "900 K": [-789, -591, -396, -227]}}, "conductivity_over_relaxation_time_1e18_per_ohm_m_s": {"300 K": [0.0082, 0.081, 0.79, 6.4], "600 K": [0.0058, 0.058, 0.57, 5.0], "900 K": [0.0042, 0.042, 0.42, 3.7]}, "conductivity_over_relaxation_time_by_axis_1e18_per_ohm_m_s": {"best conducting": {"300 K": [0.014, 0.14, 1.4, 13], "600 K": [0.011, 0.11, 1.1, 10], "900 K": [0.0088, 0.088, 0.87, 7.9]}, "second": {"300 K": [0.0078, 0.078, 0.74, 5.6], "600 K": [0.005, 0.05, 0.48, 4.0], "900 K": [0.0033, 0.033, 0.32, 2.8]}, "third": {"300 K": [0.0025, 0.024, 0.22, 0.83], "600 K": [0.001, 0.01, 0.095, 0.6], "900 K": [0.00064, 0.0064, 0.063, 0.51]}}, "fermi_level_above_the_conduction_band_bottom_eV": {"300 K": [-0.13, -0.07, -0.01, 0.08], "600 K": [-0.33, -0.21, -0.09, 0.05], "900 K": [-0.55, -0.38, -0.19, 0.0]}, "conductivity_mass_in_electron_masses": {"300 K": [3.4, 3.5, 3.6, 4.4], "600 K": [4.8, 4.9, 4.9, 5.7], "900 K": [6.7, 6.7, 6.7, 7.5]}, "seebeck_mass_in_electron_masses": {"300 K": [3.5, 3.5, 3.6, 3.9], "600 K": [3.5, 3.5, 3.5, 3.3], "900 K": [3.2, 3.2, 3.2, 3.1]}, "highest_power_factor_over_relaxation_time_1e10_W_per_m_K2_s": {"300 K": 8.0, "600 K": 13, "900 K": 14}, "doping_at_that_power_factor_per_cm3": {"300 K": 5e+20, "600 K": 8e+20, "900 K": 1e+21}, "seebeck_coefficient_at_that_power_factor_microvolt_per_K": {"300 K": -145, "600 K": -181, "900 K": -194}, "gap_of_these_bands_eV": 3.86}, "structure": {"cell": {"a": 10.57, "b": 4.236, "c": 6.498, "beta": 124.25}, "sites": [["Ca", "4c", 0.1922, 0, 0.7394], ["W", "2a", 0, 0.0603, 0], ["O", "2a", 0, 0.4826, 0], ["O", "4c", 0.0452, 0.9809, 0.3191], ["O", "4c", 0.2107, -0.0008, 0.125]], "relaxed_in": "r²SCAN", "starting_structure": "a calculated one from the Alexandria database"}, "ground_state": {"method": "r²SCAN", "program": "dft", "energy_above_hull_meV_per_atom": 71, "magnetic_order": "none"}, "notes_on_the_results": {"notes": ["The bands have a gap of 3.86 eV, against a gap of 3.95 eV without spin–orbit coupling.", "Within 0.3 eV of their bottom, the conduction bands have minima at a point near k = (0.2, 0, 0.36) (2 valleys, in one spin–orbit branch) and at the zone-boundary point k = (0, 0, 0.5) (one valley, in one spin–orbit branch, 0.03 eV higher). Here k is in the reciprocal axes of the conventional cell. Valleys with a barrier of under 15 meV between them count as one. Where the coupling parts the spins, a valley that is named for a point may lie beside it.", "The highest power factor is sought among the dopings of 10¹⁷ to 10²¹ per cm³ that give the coefficient the carriers' own sign, and leave the Fermi level within 0.5 eV of the gap. At 900 K it is still rising at one of those limits.", "The remaining notes are on the crystal's structure and ground state.", "Another structure of this formula, one from the Materials Project in space group P2_1/c, lies 29 meV per atom below the crystal."]}, "run_times": {"this_property": ["r²SCAN+SOC single point with band energies, 2 runs (8 atoms, 72 k-points): 17 s (bands at 106 k-points) and 26 s (bands at 195 k-points) on 16 vCPUs (AMD EPYC).", "BoltzTraP2, band interpolation and Boltzmann transport (8 atoms, 18 bands, 261 irreducible k-points): 9 s on 4 vCPUs (AMD EPYC).", "BoltzTraP2, band interpolation and search for valleys (8 atoms, 18 bands, 261 irreducible k-points): 3 s on 4 vCPUs (AMD EPYC).", "Together these used 12 vCPU-minutes."]}}